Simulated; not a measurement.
{"material": "amorphous Si₈₀P₂₀ oxide", "nominal_atomic_percent": {"O": 67.74, "P": 6.45, "Si": 25.81}, "how_its_cells_were_made": "The learned potential PET-MAD-S 1.6 cooled 6 melts of about 98 atoms (starting temperature 4300 to 4500 K) at 96 to 99 K/ps, with its pressure corrected to DFT's, to 45% of their starting temperature, and then to 300 K in a few ps. VASP, in r²SCAN+rVV10 without spin, then relaxed each glass's atoms and volume at 0 K. Springs kept the hot anions from pairing. So fast a quench leaves more disorder than a real glass has, and the composition may really crystallise or unmix.", "cell": "Number 1 of 6. One cell's values scatter about the glass's.", "atoms_in_the_cell": {"O": 67, "P": 6, "Si": 26}, "structure": {"method": "A learned potential's quench, last relaxed in r²SCAN+rVV10 by our DFT code.", "cubic_cell_side_angstrom": 11.39, "positions_angstrom": {"O": [[3.53, 4.72, 10.9], [7.72, 4.9, 7.57], [7.06, 10.54, 0.31], [7.64, 11.02, 4.58], [5.21, 0.09, 7.73], [0.86, 5.65, 1.46], [6.58, 2.05, 5.0], [2.93, 9.49, 5.69], [8.91, 4.0, 0.67], [5.36, 6.64, 0.19], [2.13, 7.39, 7.04], [1.53, 1.79, 7.84], [3.48, 9.38, 8.13], [0.87, 9.71, 7.31], [1.19, 5.68, 9.07], [4.2, 6.67, 9.27], [2.95, 4.46, 2.41], [0.06, 2.91, 5.96], [1.16, 8.23, 1.65], [7.72, 5.82, 10.6], [2.46, 1.97, 3.0], [6.9, 9.13, 2.96], [1.15, 5.1, 6.31], [5.07, 9.87, 4.57], [2.43, 3.1, 5.29], [1.8, 2.46, 10.41], [3.2, 8.76, 3.34], [6.69, 2.68, 0.71], [3.62, 5.0, 7.44], [4.94, 2.92, 3.07], [10.22, 5.08, 9.94], [9.05, 2.0, 4.79], [7.93, 3.21, 2.86], [6.87, 5.08, 1.57], [7.79, 0.65, 6.89], [1.44, 0.76, 5.4], [3.75, 2.52, 0.76], [1.99, 6.59, 3.6], [9.68, 9.72, 8.13], [0.75, 4.41, 3.99], [2.93, 11.11, 3.79], [11.02, 6.82, 7.77], [10.12, 7.03, 4.83], [7.59, 6.29, 5.48], [6.41, 2.47, 7.96], [10.78, 0.43, 6.95], [8.23, 6.65, 3.13], [9.28, 4.5, 4.46], [4.17, 1.37, 5.06], [5.75, 0.41, 3.06], [10.14, 9.62, 5.58], [7.68, 7.68, 1.01], [0.6, 8.77, 4.11], [7.53, 9.24, 9.56], [9.49, 8.86, 3.03], [10.45, 2.82, 2.87], [0.27, 7.25, 10.77], [9.61, 7.54, 9.65], [2.99, 0.15, 9.29], [8.0, 7.68, 7.6], [5.25, 10.15, 9.95], [7.16, 0.31, 9.42], [2.81, 7.09, 0.14], [5.67, 6.51, 7.29], [3.9, 2.55, 9.35], [5.64, 4.7, 9.02], [8.08, 3.48, 9.65]], "P": [[1.15, 3.89, 5.4], [9.29, 3.12, 3.69], [3.54, 9.87, 4.35], [6.79, 10.41, 10.28], [4.69, 5.66, 8.18], [7.53, 3.66, 1.37]], "Si": [[8.84, 6.09, 4.5], [8.83, 4.62, 10.52], [2.29, 8.97, 7.11], [8.11, 8.15, 2.5], [6.4, 10.46, 3.7], [6.62, 0.88, 8.0], [8.77, 8.52, 8.75], [3.52, 2.96, 2.28], [3.28, 3.16, 10.75], [4.23, 10.65, 8.77], [1.14, 6.19, 7.56], [6.96, 3.85, 8.55], [2.65, 1.35, 4.49], [2.49, 1.69, 9.13], [3.97, 6.26, 10.84], [1.7, 8.1, 3.15], [10.72, 10.18, 7.0], [7.28, 6.37, 7.04], [7.81, 1.07, 5.33], [1.61, 5.22, 2.83], [5.36, 1.7, 4.01], [10.41, 8.58, 4.37], [6.91, 6.35, 0.5], [1.25, 7.01, 0.58], [10.96, 6.5, 9.46], [0.59, 1.44, 6.59]]}}, "density": {"method": "The volume that VASP's r²SCAN+rVV10 gave after the learned potential's quench.", "known_error": "It was 4% from the measured density (root mean square) in 45 oxide glasses and dense films.", "g_per_cm3": 2.23}, "thermal_conductivity": {"method": "Calculated by the harmonic theory of Allen and Feldman, in r²SCAN+rVV10 without spin, by our plane-wave PAW DFT code. That relaxed the cell's atoms again at its volume, to 0.003 eV/Å, and found its force constants by perturbation theory, at 500 eV and Γ. They were interpolated to 4×4×4 wavevectors, with the long-ranged forces of the Born charges. A mode's diffusivity sums its couplings to the others by the heat flux, and we gave that sum's delta function a Gaussian's standard deviation of 1.6 meV, which is four spacings of the lower half of the modes. The modes have Bose–Einstein statistics, and the structure is frozen at every temperature. Anharmonicity, the long free paths of sound waves, any electrons' heat and a film's interfaces are left out.", "known_error": "It usually reads low, and it failed its check on films. For about 55 bulk oxide glasses at room temperature, it gave a median 0.8 of the measured value, and 0.65 to 1.1 for eight in ten. About a quarter of those were measured as diffusivities, which we multiplied by our own heat capacities. For 19 oxide and nitride films the median was 0.8 too, but that range was 0.5 to 1.6, and it predicted the changes between one laboratory's films no better than assuming none. In–Zn and In–Ga–Zn oxides read 0.45 to 0.75, and no oxide of Hf or Zr could be checked. Other temperatures are nearly unchecked, and the cold values can be much lower still, as Si₃N₄'s was at 100 K.", "at_300_k_w_per_m_k": 0.775, "along_x_y_and_z_at_300_k_w_per_m_k": [0.759, 0.798, 0.767], "by_temperature_w_per_m_k": {"100 K": 0.386, "150 K": 0.533, "200 K": 0.638, "250 K": 0.715, "300 K": 0.775, "400 K": 0.858, "500 K": 0.912, "600 K": 0.948}}, "dielectric_response": {"method": "Perturbation theory in r²SCAN+rVV10 by our DFT code, on a shifted 2×2×2 mesh, with the ions' part from the harmonic modes at Γ. One soft mode can dominate that part in a cell.", "known_error": "These weren't themselves checked against measurements. In 356 oxide cells both constants were a median 2% above those of a method in VASP, whose static constant erred by about 25% against measured oxides. That one was 1.6 to 1.8 times too high for five of nine films with much La or Zr, and only 0.4 to 0.6 of the four highest measured constants, those of Nb₂O₅, SrTa₂O₆, LaLuO₃ and a bismuth borate.", "electronic_dielectric_constant": 2.15, "static_dielectric_constant": 3.91, "mean_born_charges_e": {"O": -1.55, "P": 3.41, "Si": 3.2}}, "run_times": ["r²SCAN+rVV10 relaxation, perturbation theory with a field and Allen–Feldman sums in our DFT code (99 atoms): 384 s on 16 vCPUs (AMD EPYC)."]}